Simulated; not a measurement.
{"formula": "Mg6PdSb2", "space_group": "P-62m", "property": "optical response and colour of a metal", "method": {"name": "r²SCAN", "program": "dft", "known_error": "In our tests on 21 metals, its reflectance near 633 nm missed the measured one by 4 percentage points in the median, but by 19 to 28 in copper, TiN and AuAl₂, and in an earlier test by 38 in VN."}, "notes": ["The spectrum is that of independent particles, without local fields or spin–orbit coupling. The free electrons' damping isn't calculated, but taken as 0.1 eV. The transitions between bands are smeared by 0.1 eV, and their lifetimes, which would smooth peaks and dips, are left out.", "A reflectance is a flat surface's at normal incidence, and the colour is that of its mirror reflection in daylight. They and ε are means over polarisations. The film is free-standing and has that mean ε, and the sunlight is AM1.5G. The sphere is far smaller than the wavelength, and a value for a range is a mean over photon energy. The dip is the lowest clear local minimum from 390 to 750 nm, and its place is only rough.", "The lowest plasmon is taken as the first energy at which ε₁ rises through zero with an ε₂ under 2, or under 5 if that zero is sharp. The strongest peak of energy loss can lie far higher. Over 8 eV ε₁ often grazes zero, so the plasmon can be many eV wide, and another zero could have counted. Its energy hasn't been tested against measurement."], "values": {"unscreened_plasma_energy_of_free_electrons_eV": 4.0, "polarisation_of_plasmon_and_onset": "none, as they are those of the mean ε", "lowest_plasmon_eV": 13.42, "interband_onset_eV": null, "reflectance_percent": {"450 nm": 49, "550 nm": 49, "633 nm": 52, "650 nm": 52}, "permittivity_at_633_nm": {"ε1": 3.3, "ε2": 19}, "dip_in_reflectance": {"wavelength_nm": 410, "reflectance_percent": 46}, "interband_ε2": {"0.5 eV": 22, "0.75 eV": 19, "1 eV": 23, "1.25 eV": 20, "1.5 eV": 14, "2 eV": 19, "3 eV": 13, "5 eV": 5.7}, "colour_CIELAB": {"L*": 76, "a*": 1, "b*": 1, "C*": 2}, "sunlight_absorbed_by_an_opaque_piece_percent": 47, "daylight_through_a_10_nm_film_percent": 25, "width_of_hyperbolic_range_eV": 0.0, "absorption_of_a_small_sphere_in_water_um2_per_um3": {"400 to 700 nm": 15, "700 to 1350 nm": 6.5}, "mean_interband_ε2_from_800_to_2500_nm": 20}, "structure": {"cell": {"a": 7.417, "c": 4.144}, "sites": [["Mg", "3f", 0.3768, 0, 0], ["Mg", "3g", 0.7618, 0, 0.5], ["Pd", "1a", 0, 0, 0], ["Sb", "2d", "1/3", "2/3", 0.5]], "relaxed_in": "r²SCAN", "starting_structure": "a calculated one from the Alexandria database"}, "ground_state": {"method": "r²SCAN", "program": "dft", "energy_above_hull_meV_per_atom": 44, "magnetic_order": "none"}, "notes_on_the_results": {"notes": ["The mean ε₁ first rises through zero at 0.89 eV, but with an ε₂ of 22 that is too damped to count as a plasmon. The lowest zero that is sharp, or has little loss, is the plasmon at 13.42 eV.", "Up to 8 eV, the mean ε₂ of the transitions between bands has local peaks of 26 at 1.1 eV and 19 at 1.9 eV. It is already over 1 at 0.3 eV, the lowest energy that is looked at, so no onset is given. A clear window, in which it stays under 1 just above the plasmon, is looked for only where the plasmon lies under 5 eV.", "At 633 nm, by axis, ε is 6.4 + 22i across c and −3.0 + 15i along c.", "Between 0.5 and 5 eV, a small sphere of it in water absorbs with its most prominent peak at 1.40 eV, where its cross-section for each volume is 9.3 μm² per μm³ and ε is 2.0 + 14i for the polarisation that absorbs most. By 5 eV that cross-section has risen further, to 85. The sphere's plasmon needs ε₁ near −3.5 and a small ε₂.", "From 2.43 eV to 3.13 eV, ε₁ is negative for one polarisation and positive for another, and that is the widest of several such stretches. But to count as hyperbolic it has to be larger in size than ε₂ in both, and no such range is 0.05 eV wide. Within that stretch it comes nearest at 2.92 eV, where ε is −2.3 + 14i across c and 3.5 + 11i along c."]}, "run_times": {"this_property": ["r²SCAN single point with independent-particle optics (9 atoms, 396 k-points, 62 empty bands, k·p interpolation between the k-points): 29 min on 4 vCPUs (AMD EPYC)."]}}